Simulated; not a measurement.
{"formula": "CaScNi2P2", "space_group": "P-3m1", "property": "orbital make-up of the electronic states", "method": {"name": "r²SCAN, with Löwdin's projections of the states", "program": "our DFT code", "known_error": "In our tests on 61 crystals, our DFT code and VASP agreed within 0.05 eV on a centre and 1 point on a share nine times in ten, but another choice of orbitals often changes a share by 10 to 60% of itself, and typically moves a centre by 0.1 eV, or by 0.3 for an early metal's d and 0.7 for a metal's p."}, "notes": ["Our DFT code projects the states on free atoms' orbitals, made orthogonal by Löwdin's method, and our own script averages over energy, so counts and shares are approximate.", "A shell's centre is the mean energy of the middle 80% of its filled states, over all its element's atoms, and its marks are the means around their 10% and 90% points. Its count includes its share of the bonds, so a formally empty shell has one too.", "Energies are from the Fermi level, and states are counted down to −12 eV, or −17 for Sc 3d and P 3p. A shell may have gaps between its marks, so its centre is a mean and needn't be a level. Weight in a distant band can pull a mark far out, and the centre too.", "Densities of states are of both spins, and are converged to about 5%, except beside narrow peaks and in dips. Those at the Fermi level are averaged over about 0.1 eV, so beside a steep edge they take in its tail.", "The rest of the states lies in shells that aren't named, such as most elements' outer s, or in no orbital, as between the atoms. Most metals' empty p shells aren't projected on, so their neighbours' counts and shares take in part of that weight.", "The empty d shell of Ca is projected on for the shares, and not for the counts.", "The d shells of Ca and Sc are wide enough to take in part of the neighbours' states, so their weight in the filled states and at the Fermi level can be too high."], "structure": {"cell": {"a": 3.804, "c": 7.745}, "sites": [["Ca", "1a", 0, 0, 0], ["Sc", "1b", 0, 0, 0.5], ["Ni", "2d", "1/3", "2/3", 0.2747], ["P", "2d", "1/3", "2/3", 0.7311]], "relaxed_in": "r²SCAN", "starting_structure": "a calculated one from the Alexandria database"}, "values": {"filled_shells": {"Sc 3d": {"electrons_per_atom": 1.8, "centre_eV": -2.55, "lower_mark_eV": null, "upper_mark_eV": -0.4}, "Ni 3d": {"electrons_per_atom": 9.0, "centre_eV": -1.95, "lower_mark_eV": -4.0, "upper_mark_eV": -0.7}, "P 3p": {"electrons_per_atom": 4.2, "centre_eV": -3.77, "lower_mark_eV": -5.6, "upper_mark_eV": -0.7}}, "states_at_the_fermi_level_per_eV_per_atom": 0.27, "mean_states_per_eV_per_atom_in_ranges_from_the_fermi_level": {"−1.5 to 0 eV": 0.89, "−0.3 to 0 eV": 0.59, "0 to 0.3 eV": 0.26, "0 to 1.5 eV": 0.38}, "shares_at_the_fermi_level_percent": {"Ni 3d": 46, "P 3p": 25, "Sc 3d": 16, "Ca 3d": 5, "the rest": 8}, "states_at_the_fermi_level_per_eV_per_atom_of_its_element": {"Ca 3d": 0.09, "Sc 3d": 0.26, "Ni 3d": 0.38, "P 3p": 0.21}}, "ground_state": {"method": "r²SCAN", "program": "our DFT code", "energy_above_hull_meV_per_atom": 7, "magnetic_order": "none"}, "notes_on_the_results": {"notes": ["Part of Sc 3d lies far down, among the s bands, which pull its lower mark down to −7.3 eV, so that isn't given as a value.", "Within 1.5 eV of the Fermi level the density of states, per eV and atom and averaged over about 0.1 eV, is highest (1.30) at the lower end of that range. Within 1.5 eV of the Fermi level it is lowest (0.24) at +0.10 eV."]}, "run_times": {"this_property": ["Our DFT code, r²SCAN single point with density of states, 2 runs (6 atoms, 605 k-points, 3,600-point k-mesh for the density of states): 11 to 12 s each on 16 vCPUs.", "Of these, the runs added for the analysis of the shells (methods run: r²SCAN) used 3.2 vCPU-minutes.", "Of these, the runs added for the analysis of the Fermi level (methods run: r²SCAN) used 2.9 vCPU-minutes.", "A calculation may also rest on runs that weren't added for it."]}}